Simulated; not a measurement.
{"formula": "LaCoGaN", "space_group": "P4/nmm", "property": "orbital make-up of the electronic states", "method": {"name": "r²SCAN, with Löwdin's projections of the states", "program": "our DFT code", "known_error": "In our tests on 61 crystals, our DFT code and VASP agreed within 0.05 eV on a centre and 1 point on a share nine times in ten, but another choice of orbitals often changes a share by 10 to 60% of itself, and typically moves a centre by 0.1 eV, or by 0.3 for an early metal's d and 0.7 for a metal's p."}, "notes": ["Our DFT code projects the states on free atoms' orbitals, made orthogonal by Löwdin's method, and our own script averages over energy, so counts and shares are approximate.", "A shell's centre is the mean energy of the middle 80% of its filled states, over all its element's atoms, and its marks are the means around their 10% and 90% points. Its count includes its share of the bonds, so a formally empty shell has one too.", "What a shell has below the lowest energy that is counted, as in the 2s bands of N, O and F, is left out, so its count can be short.", "Energies are from the Fermi level, and states are counted down to −12 eV, or −17 for Ga 4s. A shell may have gaps between its marks, so its centre is a mean and needn't be a level. Weight in a distant band can pull a mark far out, and the centre too.", "Densities of states are of both spins, and are converged to about 5%, except beside narrow peaks and in dips. Those at the Fermi level are averaged over about 0.1 eV, so beside a steep edge they take in its tail.", "The rest of the states lies in shells that aren't named, such as most elements' outer s, or in no orbital, as between the atoms. Most metals' empty p shells aren't projected on, so their neighbours' counts and shares take in part of that weight.", "The d shell of La is wide enough to take in part of the neighbours' states, so its weight in the filled states and at the Fermi level can be too high.", "The f shell of La is empty in the free atom, so its count is mixed in from other states, and its weight in the filled states and at the Fermi level depends much on the projection.", "The remaining notes are on the crystal's structure and ground state.", "r²SCAN puts the magnetic metals Cr, Fe and Co too low in energy beside many of their compounds, so this crystal's energy above the hull may be too high."], "caution": "The crystal's structure or ground state is in some doubt; see the notes after the results.", "values": {"filled_shells": {"La 5d": {"electrons_per_atom": 1.7, "centre_eV": -2.76, "lower_mark_eV": -4.9, "upper_mark_eV": -0.6}, "La 4f": {"electrons_per_atom": 0.2, "centre_eV": -2.25, "lower_mark_eV": -4.3, "upper_mark_eV": -0.5}, "Co 3d": {"electrons_per_atom": 7.8, "centre_eV": -1.72, "lower_mark_eV": -4.0, "upper_mark_eV": -0.5}, "Ga 4s": {"electrons_per_atom": 1.1, "centre_eV": -6.86, "lower_mark_eV": -9.5, "upper_mark_eV": -3.3}, "Ga 4p": {"electrons_per_atom": 2.2, "centre_eV": -3.32, "lower_mark_eV": -7.6, "upper_mark_eV": -1.0}, "N 2p": {"electrons_per_atom": 4.0, "centre_eV": -3.53, "lower_mark_eV": -4.4, "upper_mark_eV": -1.3}}, "states_at_the_fermi_level_per_eV_per_atom": 0.38, "mean_states_per_eV_per_atom_in_ranges_from_the_fermi_level": {"−1.5 to 0 eV": 0.98, "−0.3 to 0 eV": 0.51, "0 to 0.3 eV": 0.33, "0 to 1.5 eV": 0.46}, "shares_at_the_fermi_level_percent": {"Co 3d": 58, "La 5d": 15, "Ga 4p": 11, "N 2p": 9, "La 4f": 3, "Ga 4s": 1, "the rest": 5}, "states_at_the_fermi_level_per_eV_per_atom_of_its_element": {"La 5d": 0.22, "La 4f": 0.039, "Co 3d": 0.87, "Ga 4s": 0.019, "Ga 4p": 0.16, "N 2p": 0.13}}, "structure": {"origin_choice": 2, "cell": {"a": 3.908, "c": 8.47}, "sites": [["La", "2c", 0.25, 0.25, 0.3438], ["Co", "2c", 0.25, 0.25, 0.836], ["Ga", "2a", 0.75, 0.25, 0], ["N", "2c", 0.25, 0.25, 0.6288]], "relaxed_in": "r²SCAN", "starting_structure": "a calculated one from the Alexandria database"}, "ground_state": {"method": "r²SCAN", "program": "our DFT code", "energy_above_hull_meV_per_atom": 69, "magnetic_order": "antiferromagnetic", "kind_of_order_is_decided_in_this_method": false}, "notes_on_the_results": {"notes": ["Within 1.5 eV of the Fermi level the density of states, per eV and atom and averaged over about 0.1 eV, is highest (1.99) at −1.00 eV. It stays above half of that from −1.23 to −0.53 eV. Within 1.5 eV of the Fermi level it is lowest (0.32) at +0.20 eV.", "The remaining notes are on the crystal's structure and ground state.", "The magnetic order is undecided, since the lowest states are too close to rank with confidence. Only some starts reach its moments, and DFT often gives such a metal moments that the real one lacks, so this one's may not be real."]}, "run_times": {"this_property": ["Our DFT code, r²SCAN single point with density of states (8 atoms, 405 k-points, 2,312-point k-mesh for the density of states, spin-polarised): 31 s on 16 vCPUs (AMD EPYC)."]}}